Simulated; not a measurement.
{"reaction": "TeBr2 + NH3 → TeBr(NH2) + HBr", "what": "Exchange of Br in tellurium dibromide with NH3, in the gas", "ligands": {"NH2": "amido"}, "about": "Each species is calculated as one uncharged molecule in vacuum, in its lowest form found, whatever its form in a real solid, liquid or vapour. Molecules are chosen to fill series, and some have never been made.", "series": ["Exchange of Br in MBr2 with NH3, in the gas", "Exchange of X in TeX2 with NH3, in the gas"], "method": {"program": "The DFT code, in Gaussian basis sets, with all electrons and scalar relativity (X2C).", "structures": "Shapes, conformers and spins were searched with the learned potential OrbMol-v2. The lowest few of each spin were then relaxed in PBE0-D3(BJ), which also gave the harmonic vibrations. That used x2c-TZVPPall on C and H, and the energies' basis on other atoms.", "energies": "Single points on those structures, each with a search for lower electronic states, in x2c-TZVPPall (quadruple zeta from K on) with added diffuse functions, and with no counterpoise correction. Open shells are unrestricted, and so is a singlet where that lowers it. Each species has the spin that is lowest in ωB97M-V, which is the main method. ωB97M(2) is a double hybrid.", "CCSD(T)": "On restricted Hartree–Fock orbitals, in x2c-TZVPPall, plus MP2's change on going to x2c-QZVPPall with added diffuse functions. Hf to Hg instead have cc-pwCVTZ-PP and cc-pwCVQZ-PP, with core potentials. The valence is correlated, with any shells just under it, and the rest is frozen. It isn't extrapolated to a complete basis.", "thermal_terms": "An ideal gas at 1 bar, of rigid rotors with PBE0-D3(BJ)'s unscaled harmonic vibrations. The entropy of modes under about 100 cm⁻¹ is damped by Grimme's formula. Only one conformer counts, so entropies and free energies of floppy molecules are rough. All the methods share these terms, and the spin–orbit shift.", "charges_and_bond_orders": "Intrinsic charges and spin populations come from the DFT code's own form of intrinsic atomic orbitals, and bond orders are Wiberg–Mayer indices in similar orbitals.", "spin_orbit_coupling": "Its shift is that of self-consistent two-component PBE0, in a triple-zeta basis with spin–orbit core potentials on heavy atoms. A light degenerate radical has its first-order lowering instead, and a free F, Cl or Br atom has its hydride's shift plus that lowering (an atom's from the DFT code's built-in PBE atom)."}, "check_against_measurements": "This reaction counts as unchecked, as the check had too few cases like it. On 30 measured exchange enthalpies (nearly all the mean, per ligand, of replacing all of a centre's halides, methyls or hydrides with HF or water), ωB97M-V is off by a mean of 5 kJ/mol (11%), and passes the marks that were set beforehand.", "check_of_the_search": "Of 139 random reactions that were searched again, with 2.5 times the effort and other random starts, 0 of 263 species and 2 of 32 saddles came out over 4 kJ/mol lower. The largest fall in a barrier was 41 kJ/mol (13%). The reaction enthalpies moved by a mean of 0.1 kJ/mol (0.04%). That leaves out 1 whose repeat hadn't ended.", "products_less_reactants": {"enthalpy_at_298_K_kJ_per_mol": {"ωB97M-V": 54.4, "PBE0-D3(BJ)": 59.1, "r²SCAN-D4": 56.1, "ωB97M(2)": 54.3, "CCSD(T)": 53.2}, "agreement": "The 5 values agree on its sign. They span 6 kJ/mol, or 11% of ωB97M-V's.", "its_parts_kJ_per_mol": {"ωB97M-V electronic energy": 60.8, "spin–orbit shift": 2.5, "PBE0-D3(BJ) zero-point energy": -7.9, "heating to 298 K": -1.1}, "PBE0-D3(BJ)_entropy_at_298_K_J_per_mol_K": -2, "ωB97M-V_Gibbs_energy_at_1_bar_kJ_per_mol": {"298 K": 55, "500 K": 54, "700 K": 53}, "D3(BJ)_dispersion's_part_of_PBE0's_value_kJ_per_mol": 0.4}, "barrier": {"path": "One step, in the reactant's spin, in which one molecule of the co-reactant binds to the centre, and passes a hydrogen to the leaving ligand's donor atom. No other mechanism was searched, and one may be faster. Any complex of the two reactants isn't calculated here. Where a Lewis acid meets a base such as NH3 or H2O, the barrier from their complex can be higher by 100 kJ/mol or more.", "search": "It's the lowest found in 16 tries with the learned potential OrbMol-v2, refined in PBE0-D3(BJ). It was followed downhill to both sides in PBE0-D3(BJ) too.", "check_against_measurements": "This kind of step is unchecked, as the check had no such case. A check on 9 measured activation energies (of β-hydride elimination from alkyls of B, Al and Ga, and of the decay of SiH4, Si2H6 and GeH4) missed its marks, as only 5 gave a saddle in PBE0. With ωB97M-V added for such saddles, 9 of the same cases give one, and ωB97M-V is off by a mean of 10 kJ/mol (6.3%), and most on Si2H6, whose saddle lies under its products. Its changes between like molecules are 83% off, and too few are clear for a verdict.", "from_the_separate_reactants_to_the_saddle_without_tunnelling": {"enthalpy_at_298_K_kJ_per_mol": {"ωB97M-V": 110.6, "PBE0-D3(BJ)": 97.7, "r²SCAN-D4": 92.5, "ωB97M(2)": 112.2, "CCSD(T)": 112.9}, "agreement": "The 5 values agree on its sign. They span 20 kJ/mol, or 18% of ωB97M-V's.", "its_parts_kJ_per_mol": {"ωB97M-V electronic energy": 110.9, "spin–orbit shift": -2.5, "PBE0-D3(BJ) zero-point energy": 7.2, "heating to 298 K": -5.0}, "PBE0-D3(BJ)_entropy_at_298_K_J_per_mol_K": -145, "ωB97M-V_Gibbs_energy_at_1_bar_kJ_per_mol": {"298 K": 154, "500 K": 184, "700 K": 214}, "D3(BJ)_dispersion's_part_of_PBE0's_value_kJ_per_mol": -9.2}, "saddle_in_PBE0-D3(BJ)": {"imaginary_wavenumber_cm⁻¹": 138, "breaking": [{"bond": "N–H", "length_Å": 1.063, "order": 0.69}, {"bond": "Te–Br", "length_Å": 3.261, "order": 0.24}], "forming": [{"bond": "Br–H", "length_Å": 2.038, "order": 0.2}, {"bond": "Te–N", "length_Å": 2.206, "order": 0.63}], "moving_hydrogen's_intrinsic_charge_e": 0.31, "centre's_intrinsic_charge_e": 0.53, "atoms_Å": "Te 0.000 0.000 0.000; Br -0.322 -1.033 2.225; Br 2.740 -1.722 0.398; N 0.631 -1.328 -1.644; H 1.559 -1.679 -1.262; H -0.026 -2.089 -1.780; H 0.733 -0.808 -2.512"}}, "rates": {"method": "Transition-state theory for this one path, with no tunnelling or recrossing, for a free precursor molecule in 100 Pa of the co-reactant. It's capped where the step or its reverse would outrun the collisions of hard spheres 5 Å across. Where the two bind by over about 90 kJ/mol, most of the precursor can be held as their complex, and reacts more slowly than this. It's the forward rate alone, in the high-pressure limit, so a small molecule at a reactor's pressure can be far slower, and a surface far faster. The rates aren't checked against measurements, and an error of 10 kJ/mol changes one 8-fold at 300 °C. The methods share their entropies, whose error can be tenfold too, and isn't in the spread.", "200 °C": {"log10_of_the_rate_per_s": {"ωB97M-V": -9.9, "PBE0-D3(BJ)": -8.5, "r²SCAN-D4": -7.9, "ωB97M(2)": -10.1, "CCSD(T)": -10.1}, "spread_across_methods_in_powers_of_ten": 2.2, "in_ωB97M-V": {"set_by": "the saddle", "ΔH_kJ_per_mol": 110, "log10_of_the_prefactor_of_exp(−ΔH/RT)_per_s": 2.3}}, "300 °C": {"log10_of_the_rate_per_s": {"ωB97M-V": -7.7, "PBE0-D3(BJ)": -6.5, "r²SCAN-D4": -6.1, "ωB97M(2)": -7.9, "CCSD(T)": -7.9}, "spread_across_methods_in_powers_of_ten": 1.9, "in_ωB97M-V": {"set_by": "the saddle", "ΔH_kJ_per_mol": 110, "log10_of_the_prefactor_of_exp(−ΔH/RT)_per_s": 2.4}}, "400 °C": {"log10_of_the_rate_per_s": {"ωB97M-V": -6.2, "PBE0-D3(BJ)": -5.2, "r²SCAN-D4": -4.8, "ωB97M(2)": -6.3, "CCSD(T)": -6.4}, "spread_across_methods_in_powers_of_ten": 1.6, "in_ωB97M-V": {"set_by": "the saddle", "ΔH_kJ_per_mol": 111, "log10_of_the_prefactor_of_exp(−ΔH/RT)_per_s": 2.4}}}, "species": [{"species": "TeBr2", "name": "tellurium dibromide", "formula": "Br2Te", "spin": "singlet", "starts_relaxed": {"by the learned potential": 8, "by DFT, until clearly higher": 3}, "in_PBE0-D3(BJ)": {"bonds_to_the_centre": [{"ligand": "Br", "count": 2, "distances_Å": {"Te–Br": 2.474}, "bond_order": 0.95, "relaxed_force_constant_N_per_m": 201, "ligand's_intrinsic_charge_e": -0.22}], "angles_degrees": {"Br–Te–Br": [100]}, "centre's_charge_e": {"intrinsic": 0.43, "Bader": 0.67}, "dipole_moment_D": 1.34, "highest_filled_level_eV": -6.53, "orbital_gap_eV": 3.63, "zero_point_energy_kJ_per_mol": 3.7, "entropy_at_298_K_J_per_mol_K": 325, "strongest_harmonic_infrared_bands_[cm⁻¹,km/mol]": [[263, 32]], "atoms_Å": "Te 0.000 0.000 0.000; Br -0.726 -0.404 2.330; Br 2.048 -1.386 -0.062"}}, {"species": "NH3", "name": "ammonia", "formula": "H3N", "smiles": "N", "spin": "singlet"}, {"species": "TeBr(NH2)", "name": "amidobromotellurium", "formula": "H2BrNTe", "spin": "singlet", "starts_relaxed": {"by the learned potential": 24, "by DFT, until clearly higher": 3}, "in_PBE0-D3(BJ)": {"bonds_to_the_centre": [{"ligand": "Br", "count": 1, "distances_Å": {"Te–Br": 2.516}, "bond_order": 0.85, "relaxed_force_constant_N_per_m": 174, "ligand's_intrinsic_charge_e": -0.3}, {"ligand": "NH2", "count": 1, "distances_Å": {"Te–N": 1.975}, "bond_order": 1.02, "relaxed_force_constant_N_per_m": 283, "ligand's_intrinsic_charge_e": -0.24}], "angles_degrees": {"Br–Te–N": [103]}, "centre's_charge_e": {"intrinsic": 0.55, "Bader": 0.82}, "dipole_moment_D": 1.81, "highest_filled_level_eV": -6.32, "orbital_gap_eV": 4.13, "zero_point_energy_kJ_per_mol": 70.5, "entropy_at_298_K_J_per_mol_K": 317, "strongest_harmonic_infrared_bands_[cm⁻¹,km/mol]": [[248, 21], [413, 22], [516, 207], [3565, 27], [3676, 43]], "atoms_Å": "Te 0.000 0.000 0.000; Br -0.500 0.814 -2.327; N 0.738 -1.806 -0.310; H 1.620 -1.830 -0.798; H 0.087 -2.475 -0.693"}}, {"species": "HBr", "name": "hydrogen bromide", "formula": "HBr", "smiles": "Br", "spin": "singlet"}], "run_times": ["search over shapes, conformers and spins, with the learned potential OrbMol-v2, 4 runs (2 to 5 atoms): 10 to 33 s each on 4 vCPUs (AMD EPYC).", "PBE0-D3(BJ) relaxations and vibrations, in the DFT code, 4 runs (2 to 5 atoms): 6 to 364 s each on 4 vCPUs (AMD EPYC).", "single points in four functionals, with PBE0's charges and bond orders, in the DFT code, 5 runs (2 to 7 atoms): 10 to 239 s each on 4 vCPUs (AMD EPYC).", "PBE0 single points without and with spin–orbit coupling, in the DFT code, 5 runs (2 to 7 atoms): 3 to 20 s each on 4 vCPUs (AMD EPYC).", "CCSD(T) in a triple-zeta basis, and MP2 in a quadruple-zeta one, in the DFT code, 2 runs (3 to 5 atoms): 15 to 22 s each on 8 vCPUs (AMD EPYC).", "CCSD(T) in a triple-zeta basis, and MP2 in a quadruple-zeta one, in the DFT code, 2 runs (2 to 4 atoms): 3 s each on 4 vCPUs (AMD EPYC).", "search for the saddle point, with the learned potential OrbMol-v2 (7 atoms): 100 s on 4 vCPUs (AMD EPYC).", "PBE0-D3(BJ) saddle search and vibrations, in the DFT code (7 atoms): 660 s on 4 vCPUs (AMD EPYC).", "CCSD(T) in a triple-zeta basis, and MP2 in a quadruple-zeta one, in the DFT code (7 atoms): 51 s on 16 vCPUs (AMD EPYC)."]}